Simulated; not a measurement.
{"title": "Co-reactant's ligand exchange, on AlN(10-10), with one NH₂ on each top Al and one H on each top N: first AlMe₂Cl monomer binds at N–H and loses Me as CH₄; and in this step NH₃ replaces the grafted group's Me with NH₂, releasing CH₄, helped by one NH₃ from the gas, which passes the proton on", "sort": "co-reactant's ligand exchange", "process": "Steps of this sort occur in a co-reactant's half-cycle of atomic layer deposition. These molecules and this surface are one of many combinations that were calculated for comparison, and need not be a working process.", "equation": "N–AlMeCl* + NH₃ + NH₃ → N–AlCl(NH₂)* + CH₄ + NH₃", "notation": "A star marks what is bound to the surface. The atoms before a grafted atom count the surface's hydrogens that its ligands have taken, and it may be bonded to more. Me is methyl. Energies from the gas include the helping molecule's own adsorption.", "surface": "AlN(10-10), with one NH₂ on each top Al and one H on each top N, carrying the product of N–H* + AlMe₂Cl → N–AlMeCl* + CH₄. Its Al atom is bonded to one N and one NH₂ of the face's own", "molecules": ["AlMe₂Cl, chlorodimethylaluminium (DMAC)", "NH₃, ammonia", "CH₄, methane"], "series": [{"series": "on several surfaces: first AlMe₂Cl monomer binds at X–H and loses Me as CH₄; and in this step NH₃ replaces the grafted group's Me with NH₂, releasing CH₄, helped by one NH₃ from the gas, which passes the proton on", "what_changes": "the surface", "here": "AlN(10-10), with one NH₂ on each top Al and one H on each top N"}, {"series": "on AlN(10-10), with one NH₂ on each top Al and one H on each top N: first a precursor of Al binds at N–H and loses Me as CH₄; and in this step NH₃ replaces the grafted group's Me with NH₂, releasing CH₄, helped by one NH₃ from the gas, which passes the proton on", "what_changes": "the rest of the precursor", "here": "AlMe₂Cl monomer"}, {"series": "on AlN(10-10), with one NH₂ on each top Al and one H on each top N: first AlMe₂Cl monomer binds at N–H and loses Me as CH₄; and in this step NH₃ replaces the grafted group's Me with NH₂, releasing CH₄, with or without a helper, whose own adsorption counts in energies from the gas", "what_changes": "the helping molecule", "here": "one NH₃ from the gas, which passes the proton on"}], "method": {"slab": "The slab was cut from the bulk crystal, with 4 bilayers and the same ending on its back. That and the lowest 2 bilayers are held. The best arrangements from annealing with the learned potential PET-MAD-S were at most 0.01 eV lower in DFT. The cell has r²SCAN+rVV10's own lattice constants. For this record DFT relaxed all but the 72 held atoms of the slab's 149 (Al₄₉CH₃₈N₆₀Cl), in a periodic cell of 10.56 by 9.95 Å at 118° (0.93 nm²) that is 32.5 Å high. Any DFT that went into making the slab beforehand, as for its lattice constants, was done in our DFT code, another plane-wave PAW code.", "dft": "Plane-wave PAW DFT in VASP 6.6.1, with a cutoff of 500 eV, the Γ point alone, Gaussian smearing of 0.01 eV and a dipole correction. Each gas is one molecule in a box, at the same cutoff. The PAW datasets are VASP's Al, C_GW_new, Cl_h, H_GW and N_GW_new, whose projectors are applied in real space on slabs. Structures were converged on r²SCAN+rVV10's own forces, to 0.03 eV/Å unless a doubt says otherwise, by our optimiser, in which a learned potential only chooses the next point. Each energy is then a single point from a fresh start, with its total moment held at a whole number. Where a closed shell on a slab had orbitals that polarise easily, or a narrow gap, a start with opposed moments was tried too, and a triplet if that won, if the gap was narrow or, in r²SCAN+rVV10, if one atom had filled and empty levels close together. A molecule with a small gap was tried at other total moments. Other methods began from r²SCAN+rVV10's moments, and on a slab kept an open shell's total. The lowest state is given, and that search can miss a lower one. The values in HSE06-D3(BJ), rev-vdW-DF2 and RPBE are such single points on r²SCAN+rVV10's structures, and not those methods' own minima or saddles. RPBE has no dispersion term, so can put a state that dispersion binds, as it does a large adsorbed molecule, far too high. Short launches in RPBE start each run, seed its spins, and print the charges of r²SCAN+rVV10's orbitals, which they then hold still. Their energies and forces, of which VASP can warn, aren't used.", "search": "Paths were searched with the potential PET-MAD (PET-MAD-S 1.6, learned from r²SCAN without spin), with D3(BJ) added. From 1 choice of reacting atoms it relaxed 210 poses with the bonds half made, tried to climb from 22 of them to saddles, and drove the bonds from 20 other starts, and found 29 paths, repeats included. A second learned potential made 141 further searches for saddles and relaxed 200 poses of the adsorbed gas. 6 of the lowest paths were then tried in DFT. The record gives one that runs downhill from the gas if there is one, and otherwise the lowest, preferring those without side reactions. Each saddle has a negative curvature in DFT, and was followed down on both sides. A lower path, or another reaction altogether, may exist. Any barrier between the gas and the path's start wasn't searched for in DFT.", "zero_point_terms": "They are harmonic, from the vibrations of 18 atoms at and around the reacting bonds, with all the others held. Each is for r²SCAN+rVV10's own states, and needn't suit a method whose value is between others. DFT's are from central differences of 0.03 Å, which soften the turning of an X–H, so that a free H₂'s or HF's reads up to about 200i cm⁻¹. "}, "known_errors": ["This sort of step missed our check against measurements. Against 4 measured apparent activation energies, of silanes with silica's OH and of water with Al–CH₃, with zero-point terms added, r²SCAN+rVV10 was off by 0.27 eV on average (31% of their mean size), and too low in 2. On the same structures the error was 0.26 eV (30%) in HSE06-D3(BJ), 0.28 eV (33%) in rev-vdW-DF2, 0.48 eV (56%) in RPBE. Of 5 differences over 0.3 eV between those cases, r²SCAN+rVV10 had the right sign in 3, and was off by 0.45 eV (55%) on average. One reference was measured in supercritical CO₂, and one is our slope through two measured rates. No barrier of a metal precursor, or on a nitride, was checked. As a rough test of energies, one molecule's ligand exchanges in r²SCAN+rVV10 released this share of a whole cycle's measured heat, which includes the film's condensation: 72% for Al₂O₃. These checks, and any counts of repeated searches, are from calculations in our DFT code, another code. On our DFT code's structures for 81 cases, VASP's barriers and energies differed from that code's by a mean 0.016 eV in r²SCAN+rVV10 (1.4% of their mean size), by 0.009 eV or less in HSE06-D3(BJ) and RPBE (under 1%), and by 0.031 eV in rev-vdW-DF2 (3%). In the 38 quickest of 64 cases that were repeated whole, r²SCAN+rVV10's values differed by a median 0.013 eV (1%). But three of those searches ended with another path or site, and had values up to fourfold, or 1.5 eV, apart.", "In 97 random steps of this kind, searched with one potential, a second search with twice the tries found a path more than 0.1 eV lower, or one with no barrier, in 16, where barriers averaged 0.9 eV. Three slower ones hadn't ended, and neither search can find a mechanism that wasn't among its routes.", "In our DFT code, a finer k-mesh moved barriers and reaction energies by under 0.01 eV on average (under 1%), and by 0.17 eV at most.", "Energies are electronic ones, extrapolated to no smearing, with no zero-point, thermal or entropy terms and no spin–orbit coupling. They hold for this slab and coverage, and the slab's size wasn't varied for this case."], "doubts": ["Some of these results are doubtful; see the notes after them."], "reacting_bonds": {"site_and_mechanism": "at the grafted Al, with NH₃ passing the proton on", "bonds_to_form": ["H151–N154", "H155–C145", "Al144–N150"], "bonds_to_break": ["N154–H155", "N150–H151", "Al144–C145"]}, "outcome": "One saddle was found on the path.", "values": [{"quantity": "barrier", "definition": "The energy of the saddle less that of the adsorbed complex. The path itself starts 1.05 eV above the latter, and no barrier between those two was calculated.", "eV": {"r²SCAN+rVV10": 2.18, "HSE06-D3(BJ)": 2.37, "rev-vdW-DF2": 2.06, "RPBE": 1.66}, "agreement": "The slab's 3 methods with dispersion span 0.31 eV, or 14% of r²SCAN+rVV10's value.", "zero_point_term_to_add_eV": {"r²SCAN+rVV10": -0.13}}, {"quantity": "saddle's energy from the gas", "definition": "The energy of the saddle less that of the reactants apart. It's negative where the saddle lies below the gas's level.", "eV": {"r²SCAN+rVV10": 1.27, "HSE06-D3(BJ)": 1.47, "rev-vdW-DF2": 1.26, "RPBE": 1.67}, "agreement": "The slab's 3 methods with dispersion agree on the sign, and span 0.21 eV, or 17% of r²SCAN+rVV10's value. RPBE, without dispersion, has the same sign as r²SCAN+rVV10.", "zero_point_term_to_add_eV": {"r²SCAN+rVV10": 0.04}}, {"quantity": "reverse barrier", "definition": "The energy of the saddle less that of the path's end.", "eV": {"r²SCAN+rVV10": 1.93, "HSE06-D3(BJ)": 2.04, "rev-vdW-DF2": 1.88, "RPBE": 2.25}, "agreement": "The slab's 3 methods with dispersion span 0.16 eV, or 8% of r²SCAN+rVV10's value.", "zero_point_term_to_add_eV": {"r²SCAN+rVV10": -0.03}}, {"quantity": "adsorption energy", "definition": "The energy of the adsorbed complex less that of the reactants apart. It's negative where the gas binds, before it reacts. Only places near the reacting sites were searched.", "eV": {"r²SCAN+rVV10": -0.91, "HSE06-D3(BJ)": -0.9, "rev-vdW-DF2": -0.8, "RPBE": 0.01}, "agreement": "The slab's 3 methods with dispersion agree on the sign, and span 0.11 eV, or 12% of r²SCAN+rVV10's value.", "zero_point_term_to_add_eV": {"r²SCAN+rVV10": 0.16}}, {"quantity": "reaction energy", "definition": "The energy of the products apart less that of the reactants apart. It's negative where the step releases energy. The surface after was relaxed from this path's end, and may not be in its lowest form.", "eV": {"r²SCAN+rVV10": -0.26, "HSE06-D3(BJ)": -0.15, "rev-vdW-DF2": -0.28, "RPBE": -0.74}, "agreement": "The slab's 3 methods with dispersion agree on the sign, and span 0.13 eV, or 50% of r²SCAN+rVV10's value. RPBE, without dispersion, has the same sign as r²SCAN+rVV10.", "zero_point_term_to_add_eV": {"r²SCAN+rVV10": -0.03}}, {"quantity": "reaction energy to the lowest product found", "definition": "The same equation's energy, to the lowest product of a separate search over sites and conformers, which a learned potential proposed and DFT relaxed. No path to that product was calculated. This case's series take this value. Its route or site, before it relaxed: at the grafted Al, with NH₃ passing the proton on. In it Al144 is bonded to N150, N94, N103 and Cl149; N150 is bonded to H153, H152 and Al144.", "eV": {"r²SCAN+rVV10": -1.16, "HSE06-D3(BJ)": -1.08, "rev-vdW-DF2": -1.09, "RPBE": -1.05}, "agreement": "The slab's 3 methods with dispersion agree on the sign, and span 0.08 eV, or 7% of r²SCAN+rVV10's value. RPBE, without dispersion, has the same sign as r²SCAN+rVV10."}, {"quantity": "reaction energy before anything leaves", "definition": "The energy of the path's end less that of the reactants apart.", "eV": {"r²SCAN+rVV10": -0.66, "HSE06-D3(BJ)": -0.57, "rev-vdW-DF2": -0.63, "RPBE": -0.58}, "agreement": "The slab's 3 methods with dispersion agree on the sign, and span 0.09 eV, or 14% of r²SCAN+rVV10's value. RPBE, without dispersion, has the same sign as r²SCAN+rVV10.", "zero_point_term_to_add_eV": {"r²SCAN+rVV10": 0.07}}, {"quantity": "desorption energy of what leaves", "definition": "The energy of the products apart less that of the path's end. It includes the surface's relaxation afterwards, and no barrier to it was searched for.", "eV": {"r²SCAN+rVV10": 0.4, "HSE06-D3(BJ)": 0.41, "rev-vdW-DF2": 0.34, "RPBE": -0.16}, "agreement": "The slab's 3 methods with dispersion agree on the sign, and span 0.07 eV, or 17% of r²SCAN+rVV10's value. RPBE, without dispersion, has the opposite sign to r²SCAN+rVV10.", "zero_point_term_to_add_eV": {"r²SCAN+rVV10": -0.1}}], "rate_constants": {"about": "log₁₀ of rates in s⁻¹ over one saddle at one site, by harmonic transition-state theory. Each takes its method's energies, and r²SCAN+rVV10's quantum vibrations of the atoms that the zero-point terms cover, with those under 50 cm⁻¹ raised to that. The spread is that of the methods with dispersion. It isn't the whole error, since tunnelling, other paths, anharmonic motion and the other atoms' entropy are left out. None is given where a barrier is too low for the theory, or from a molecule that the method binds by under 3kT. They haven't been checked against measurements, and aren't rates of growth or etching.", "tables": [{"of": "From the adsorbed complex over the saddle. The molecule can desorb instead, so this doesn't rank gases by how readily they react.", "rates": [{"celsius": 100, "log10_per_second": {"r²SCAN+rVV10": -15.1, "HSE06-D3(BJ)": -17.8, "rev-vdW-DF2": -13.5, "RPBE": null}, "spread_in_decades": 4.3}, {"celsius": 200, "log10_per_second": {"r²SCAN+rVV10": -9.3, "HSE06-D3(BJ)": -11.4, "rev-vdW-DF2": -8.0, "RPBE": null}, "spread_in_decades": 3.4}, {"celsius": 300, "log10_per_second": {"r²SCAN+rVV10": -5.5, "HSE06-D3(BJ)": -7.2, "rev-vdW-DF2": -4.5, "RPBE": null}, "spread_in_decades": 2.7}, {"celsius": 400, "log10_per_second": {"r²SCAN+rVV10": -2.8, "HSE06-D3(BJ)": -4.3, "rev-vdW-DF2": -1.9, "RPBE": null}, "spread_in_decades": 2.4}]}, {"of": "Backwards from the path's end over the saddle. The molecule can desorb instead, so this doesn't rank gases by how readily they react.", "rates": [{"celsius": 100, "log10_per_second": {"r²SCAN+rVV10": -15.7, "HSE06-D3(BJ)": -17.2, "rev-vdW-DF2": -15.1, "RPBE": null}, "spread_in_decades": 2.1}, {"celsius": 200, "log10_per_second": {"r²SCAN+rVV10": -10.5, "HSE06-D3(BJ)": -11.7, "rev-vdW-DF2": -10.0, "RPBE": null}, "spread_in_decades": 1.7}, {"celsius": 300, "log10_per_second": {"r²SCAN+rVV10": -7.1, "HSE06-D3(BJ)": -8.1, "rev-vdW-DF2": -6.7, "RPBE": null}, "spread_in_decades": 1.4}, {"celsius": 400, "log10_per_second": {"r²SCAN+rVV10": -4.7, "HSE06-D3(BJ)": -5.6, "rev-vdW-DF2": -4.4, "RPBE": null}, "spread_in_decades": 1.2}]}]}, "notes": ["HSE06-D3(BJ)'s exact exchange is on VASP's coarser grid (PRECFOCK = Fast). "], "states": {"about": "All of these are r²SCAN+rVV10's, unless a key names another method. An atom's number is its place in the cell, and a bonded neighbour is any atom within about 1.3 times the sum of the covalent radii, which at a saddle can be a mere contact. Energies count from the surface before the step, with any arriving gas far away. An imaginary wavenumber is from DFT's curvature along a direction that the optimiser's model gave, so its size is roughly a lower limit. Stiff vibrations are the harmonic ones above 1300 cm⁻¹, of the atoms around the reacting bonds alone. A slab's gap and edges are those of the whole thin slab at its k-points, surface states and underside included, so they aren't the material's own. Where a molecule has no bound empty level, its LUMO is a state of its box. The dipole is the whole cell's, and is positive where its positive end is on top. Bader's charges are from VASP's smooth valence density, in basins that critic2 found, and in tests lay up to 0.23 e from those of our DFT code (about 6% of Si's, and 10% of H's). ", "in_order": [{"state": "the surface before the step", "is": "a minimum", "lengths_Å": {"Al144–C145": 1.97}, "stiff_vibrations_per_cm": [1442, 1462, 1484, 2991, 3062, 3078, 3274, 3361], "bonded_neighbours_Å": {"Al144": "N94 1.91, N103 1.93, C145 1.97, Cl149 2.20", "C145": "H147 1.09, H148 1.10, H146 1.10, Al144 1.97"}, "bader_charges_e": {"Al144": 2.37, "C145": -0.61}, "gap_eV": {"r²SCAN+rVV10": 4.19, "HSE06-D3(BJ)": 4.93}, "band_edges_from_the_vacuum_eV": {"r²SCAN+rVV10": {"highest_filled": -5.77, "lowest_empty": -1.58}, "HSE06-D3(BJ)": {"highest_filled": -6.43, "lowest_empty": -1.5}}, "dipole_e_Å": -0.25}, {"state": "the first arriving gas", "is": "a molecule of NH₃", "lengths_Å": {"N150–H151": 1.01}, "stiff_vibrations_per_cm": [1663, 1665, 3449, 3570, 3574], "bonded_neighbours_Å": {"N150": "H152 1.01, H151 1.01, H153 1.01", "H151": "N150 1.01"}, "bader_charges_e": {"N150": -1.23, "H151": 0.41}, "homo_lumo_gap_eV": {"r²SCAN+rVV10": 6.21, "HSE06-D3(BJ)": 6.75}}, {"state": "the second arriving gas", "is": "a molecule of NH₃", "lengths_Å": {"N154–H155": 1.01}, "stiff_vibrations_per_cm": [1663, 1665, 3449, 3570, 3574], "bonded_neighbours_Å": {"N154": "H156 1.01, H155 1.01, H157 1.01", "H155": "N154 1.01"}, "bader_charges_e": {"N154": -1.23, "H155": 0.41}, "homo_lumo_gap_eV": {"r²SCAN+rVV10": 6.21, "HSE06-D3(BJ)": 6.75}}, {"state": "the adsorbed complex", "is": "a minimum off the path, the lowest that was found with the gas whole, which may lie at another site", "energy_eV": -0.91, "lengths_Å": {"H151–N154": 3.58, "N154–H155": 1.02, "N150–H151": 1.02, "H153–N100": 2.09, "N154–H110": 2.1}, "bonded_neighbours_Å": {"N100": "H102 1.02, H101 1.03, Al86 1.83", "H110": "N108 1.02", "N150": "H152 1.02, H151 1.02, H153 1.03", "H151": "N150 1.02", "H153": "N150 1.03", "N154": "H156 1.01, H157 1.02, H155 1.02", "H155": "N154 1.02"}, "bader_charges_e": {"N100": -1.66, "H110": 0.46, "N150": -1.33, "H151": 0.43, "H153": 0.45, "N154": -1.34, "H155": 0.47, "sum over the atoms from the gas": -0.03}, "gap_eV": {"r²SCAN+rVV10": 3.91, "HSE06-D3(BJ)": 4.69}, "dipole_e_Å": -0.27, "other_bonds_since_the_reactants": "N105–Al144 formed"}, {"state": "the path's start", "is": "a minimum", "energy_eV": 0.14, "lengths_Å": {"H151–N154": 1.86, "H155–C145": 2.92, "Al144–N150": 2.01, "N154–H155": 1.01, "N150–H151": 1.05, "Al144–C145": 1.97}, "other_bonds_since_the_reactants": "N97–Al144 formed, and N94–Al144 parted"}, {"state": "the saddle", "is": "a saddle", "energy_eV": 1.27, "lengths_Å": {"H151–N154": 1.05, "H155–C145": 1.41, "Al144–N150": 1.88, "N154–H155": 1.31, "N150–H151": 1.82, "Al144–C145": 2.15}, "angles_deg": {"H155–N154–H151": 94, "N150–H151–N154": 143, "N154–H155–C145": 172, "Al144–C145–H155": 76, "H151–N150–Al144": 97, "C145–Al144–N150": 110}, "imaginary_wavenumber_per_cm": 988, "bonded_neighbours_Å": {"Al144": "N150 1.88, N97 1.97, N103 2.00, C145 2.15, Cl149 2.37", "C145": "H146 1.10, H147 1.10, H148 1.11, H155 1.41, Al144 2.15", "N150": "H152 1.01, H153 1.02, Al144 1.88", "H151": "N154 1.05", "N154": "H156 1.01, H157 1.01, H151 1.05, H155 1.31", "H155": "N154 1.31, C145 1.41"}, "bader_charges_e": {"Al144": 2.42, "C145": -0.64, "N150": -1.57, "H151": 0.53, "N154": -1.3, "H155": 0.43}, "gap_eV": {"r²SCAN+rVV10": 3.53, "HSE06-D3(BJ)": 4.02}, "dipole_e_Å": 0.59, "other_bonds_since_the_reactants": "N97–Al144 formed, and N94–Al144 parted"}, {"state": "the path's end", "is": "a minimum", "energy_eV": -0.66, "lengths_Å": {"H151–N154": 1.02, "H155–C145": 1.09, "Al144–N150": 1.8, "N154–H155": 2.49, "N150–H151": 2.27, "Al144–C145": 4.37}, "bonded_neighbours_Å": {"Al144": "N150 1.80, N103 1.88, N97 1.92, Cl149 2.15", "C145": "H155 1.09, H146 1.09, H148 1.09, H147 1.09", "N150": "H153 1.01, H152 1.01, Al144 1.80", "H151": "N154 1.02", "N154": "H156 1.01, H157 1.02, H151 1.02", "H155": "C145 1.09"}, "bader_charges_e": {"Al144": 2.42, "C145": -0.02, "N150": -1.62, "H151": 0.44, "N154": -1.27, "H155": 0.07}, "gap_eV": {"r²SCAN+rVV10": 3.95, "HSE06-D3(BJ)": 4.71}, "dipole_e_Å": -0.19, "other_bonds_since_the_reactants": "N97–Al144 formed, and N94–Al144 parted"}, {"state": "the surface after the step", "is": "a minimum", "lengths_Å": {"Al144–N150": 1.78}, "stiff_vibrations_per_cm": [1563, 1583, 2793, 3378, 3558, 3641], "bonded_neighbours_Å": {"Al144": "N150 1.78, N103 1.89, N97 1.92, Cl149 2.16", "N150": "H153 1.01, H152 1.01, Al144 1.78"}, "bader_charges_e": {"Al144": 2.42, "N150": -1.67}, "gap_eV": {"r²SCAN+rVV10": 3.89, "HSE06-D3(BJ)": 4.63}, "band_edges_from_the_vacuum_eV": {"r²SCAN+rVV10": {"highest_filled": -5.5, "lowest_empty": -1.62}, "HSE06-D3(BJ)": {"highest_filled": -6.09, "lowest_empty": -1.47}}, "dipole_e_Å": -0.15, "other_bonds_since_the_reactants": "N97–Al144 formed, and N94–Al144 parted"}, {"state": "the first leaving gas", "is": "a molecule of CH₄", "lengths_Å": {"H155–C145": 1.09}, "bonded_neighbours_Å": {"C145": "H148 1.09, H147 1.09, H146 1.09, H155 1.09", "H155": "C145 1.09"}, "bader_charges_e": {"C145": 0.05, "H155": 0.01}, "homo_lumo_gap_eV": {"r²SCAN+rVV10": 9.67, "HSE06-D3(BJ)": 10.15}}, {"state": "the second leaving gas", "is": "a molecule of NH₃", "lengths_Å": {"H151–N154": 1.01}, "stiff_vibrations_per_cm": [1664, 1665, 3451, 3573, 3575], "bonded_neighbours_Å": {"H151": "N154 1.01", "N154": "H156 1.01, H151 1.01, H157 1.01"}, "bader_charges_e": {"H151": 0.41, "N154": -1.24}, "homo_lumo_gap_eV": {"r²SCAN+rVV10": 6.21, "HSE06-D3(BJ)": 6.75}}]}, "structures": {"about": "Positions in Å of the reacting groups and the atoms that hold them, with the vacuum along +z. The slab is periodic in its plane, so two bonded atoms may be printed a cell apart. The minima and saddles are r²SCAN+rVV10's.", "the path's start": "N97 -1.80 7.23 19.34; N103 0.70 8.43 19.42; Al144 -0.18 6.87 20.35; C145 1.53 6.06 20.91; H146 1.45 5.05 21.33; H147 1.99 6.71 21.67; H148 2.22 6.04 20.06; Cl149 -1.44 4.78 20.95; N150 -0.80 7.74 22.06; H151 -0.52 7.10 22.84; H152 -0.41 8.66 22.25; H153 -1.82 7.83 22.11; N154 0.03 5.63 23.84; H155 1.03 5.51 23.73; H156 -0.23 5.34 24.77; H157 -0.41 4.99 23.17", "the saddle": "N97 -1.81 7.24 19.34; N103 0.73 8.47 19.41; Al144 -0.24 7.10 20.51; C145 1.69 6.23 20.86; H146 1.98 5.22 21.19; H147 2.56 6.89 20.96; H148 1.60 6.09 19.76; Cl149 -1.12 4.97 21.08; N150 -0.79 8.09 22.00; H151 0.03 7.07 23.25; H152 -0.54 9.07 22.04; H153 -1.78 8.04 22.20; N154 0.72 6.28 23.38; H155 1.11 6.30 22.14; H156 1.42 6.48 24.08; H157 0.24 5.41 23.58", "the path's end": "N97 -1.98 7.12 19.36; N103 0.93 8.02 19.22; Al144 -0.41 7.43 20.41; C145 3.83 6.96 21.37; H146 4.19 6.07 21.88; H147 4.67 7.64 21.17; H148 3.36 6.68 20.43; Cl149 0.09 5.45 21.12; N150 -0.69 8.68 21.66; H151 0.82 8.14 23.26; H152 -0.58 9.67 21.47; H153 -1.35 8.58 22.42; N154 1.51 7.73 23.90; H155 3.12 7.47 22.02; H156 1.28 8.05 24.83; H157 1.34 6.73 23.88"}, "notes_on_the_results": {"doubts": ["The path's start lies 1.05 eV above the adsorbed complex. No path up to it was converged, so a higher saddle may lie there. Or a much easier way may start from that complex."]}, "run_times": ["search for the lowest product with the learned potential PET-MAD and D3(BJ), 2 runs (154 to 157 atoms): 660 to 740 s each on 16 vCPUs (AMD EPYC).", "first guesses at the step's saddles with the learned potential PET-MAD and D3(BJ), 2 runs (154 to 157 atoms): 395 to 697 s each on 16 vCPUs (AMD EPYC, Intel Xeon).", "relaxations with a learned potential, and not DFT, 3 runs (148 to 157 atoms): 25 to 60 s each on one shared H100.", "checks of the proposed structures with the learned potential PET-MAD and D3(BJ), 3 runs (154 to 157 atoms): 52 to 404 s each on 8 vCPUs (AMD EPYC, Intel Xeon).", "r²SCAN+rVV10 relaxation in VASP, with the learned potential PET-MAD choosing the steps, 17 runs (144 to 157 atoms): 200 to 435 s each on 32 vCPUs (AMD EPYC, Intel Xeon).", "r²SCAN+rVV10 single point in VASP, after a rough start in RPBE, 20 runs (144 to 157 atoms): 178 to 585 s each on 32 vCPUs (AMD EPYC, Intel Xeon).", "r²SCAN+rVV10 relaxation of a molecule in VASP, with the learned potential PET-MAD choosing the steps, 5 runs (4 to 10 atoms): 65 to 507 s each on 8 vCPUs (AMD EPYC).", "r²SCAN+rVV10 single point of a molecule in VASP, after a rough start in RPBE, 5 runs (4 to 10 atoms): 72 to 122 s each on 8 vCPUs (AMD EPYC).", "relaxations with the learned potential PET-MAD and D3(BJ) (149 atoms): 152 s on 16 vCPUs (Intel Xeon).", "search for the step's paths with the learned potential PET-MAD and D3(BJ) (157 atoms): 8,384 s on 16 vCPUs (AMD EPYC).", "searches for saddles and their ends with a learned potential, and not DFT, 3 runs (157 atoms): 23 to 948 s each on one shared H100.", "turning groups about their bonds, with no energies: 5 s on 4 vCPUs (AMD EPYC).", "r²SCAN+rVV10 search for saddles and their ends in VASP, with the learned potential PET-MAD choosing the steps (157 atoms): 12,639 s on 32 vCPUs (Intel Xeon).", "rev-vdW-DF2 single point in VASP, after a rough start in RPBE, 6 runs (148 to 157 atoms): 136 to 237 s each on 16 vCPUs (AMD EPYC, Intel Xeon).", "RPBE single point in VASP, after a rough start in RPBE, 6 runs (148 to 157 atoms): 121 to 220 s each on 16 vCPUs (AMD EPYC, Intel Xeon).", "HSE06-D3(BJ) single point in VASP, after a rough start in RPBE, 6 runs (148 to 157 atoms): 401 to 581 s each on 32 vCPUs (AMD EPYC, Intel Xeon).", "rev-vdW-DF2 single point of a molecule in VASP, after a rough start in RPBE, 3 runs (4 to 5 atoms): 26 to 33 s each on 8 vCPUs (AMD EPYC, Intel Xeon).", "RPBE single point of a molecule in VASP, after a rough start in RPBE, 3 runs (4 to 5 atoms): 14 to 15 s each on 8 vCPUs (Intel Xeon).", "HSE06-D3(BJ) single point of a molecule in VASP, after a rough start in RPBE, 3 runs (4 to 5 atoms): 22 to 26 s each on 8 vCPUs (AMD EPYC, Intel Xeon).", "r²SCAN+rVV10 force constants by finite differences in VASP, 5 runs (148 to 157 atoms): 3,502 to 14,746 s each on 32 vCPUs (AMD EPYC, Intel Xeon).", "r²SCAN+rVV10 force constants by finite differences in VASP, 3 runs (4 to 5 atoms): 393 to 578 s each on 8 vCPUs (AMD EPYC, Intel Xeon)."]}